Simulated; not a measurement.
{"formula": "LuFe2", "space_group": "Fd-3m", "property": "relaxed structure and ground state", "method": {"name": "r²SCAN", "program": "VASP 6.6.1", "in_general": "The crystal is relaxed with density functional theory in VASP, a plane-wave PAW code, using r²SCAN, a meta-GGA functional, with spin. DFT starts from a learned potential's guess (PET-MAD or PET-OMat) where that lies near the starting structure, and from the starting structure too where the guess goes far. A few collinear magnetic orders are tried wherever a moment survives, and the relaxation keeps the starting symmetry unless such an order lowers it. All this is at 0 K, for perfectly ordered crystals, without zero-point energy, spin–orbit coupling, a Hubbard U or long-range dispersion forces. VASP gives the energies, forces and stresses, and our own optimiser moves the atoms and the cell, with the stress corrected for the finite cutoff.", "caveats": ["In our tests r²SCAN made most magnetic metals' net moments too large, a few by over half. A weak moment can be several times too large, and even a large one may not be real.", "r²SCAN puts the magnetic metals Cr, Fe and Co too low in energy beside many of their compounds, so one that has been made can seem unstable, most of all where that element is among its competing phases. In our tests, the formation energies of CoSb, Co₂P, Zr₂Co, HfCo₂, FeGe, FeSi and Cr₃Si lay about 0.1 to 0.2 eV per atom above measured ones, but those of Pt's alloys with Cr or Fe (CrPt₃, FePt, FePt₃ and Fe₃Pt) lay about as far below."]}, "notes": ["r²SCAN puts the magnetic metals Cr, Fe and Co too low in energy beside many of their compounds, so one that has been made can seem unstable, most of all where that element is among its competing phases. In our tests, the formation energies of CoSb, Co₂P, Zr₂Co, HfCo₂, FeGe, FeSi and Cr₃Si lay about 0.1 to 0.2 eV per atom above measured ones, but those of Pt's alloys with Cr or Fe (CrPt₃, FePt, FePt₃ and Fe₃Pt) lay about as far below.", "In our tests r²SCAN made most magnetic metals' net moments too large, a few by over half. A weak moment can be several times too large, and even a large one may not be real."], "structure": {"origin_choice": 2, "cell": {"a": 7.239}, "sites": [["Lu", "8a", 0.125, 0.125, 0.125], ["Fe", "16d", 0.5, 0.5, 0.5]], "relaxed_in": "r²SCAN", "starting_structure": "a calculated one from the Materials Project", "before_relaxation": {"space_group": "Fd-3m", "origin_choice": 2, "cell": {"a": 7.204}, "sites": [["Lu", "8a", 0.125, 0.125, 0.125], ["Fe", "16d", 0.5, 0.5, 0.5]]}}, "values": {"volume_Å3_per_atom": 15.81, "density_g_per_cm3": 10.04, "formation_energy_eV_per_atom": -0.044, "cohesive_energy_eV_per_atom": 4.59, "band_gap_eV": 0.0, "magnetic_order": "ferromagnetic", "net_spin_moment_μB_per_formula_unit": 3.68, "largest_atomic_spin_moment_μB": 2.51}, "notes_on_the_results": {"notes": ["Relaxed LuFe₂: space group Fd-3m, 6 atoms in the primitive cell, 15.81 Å³ per atom, 10.04 g/cm³", "Neighbours: Lu has 12 Fe at 3.00 Å and 4 Lu at 3.13 Å. Fe has 6 Fe at 2.56 Å and 6 Lu at 3.00 Å [icosahedron].", "Formation energy: −0.044 eV per atom, from hcp Lu (space group P6_3/mmc, ferromagnetic in r²SCAN, unlike the real metal; the moments lower it by about 25 meV per atom) and ferromagnetic bcc Fe (space group Im-3m).", "Cohesive energy: 4.59 eV per atom, from free atoms. The elements' own are Lu 4.31, Fe 4.66. These all leave out spin–orbit coupling, which usually lowers a free atom's energy more than a bound one's, and so would probably lower the crystal's cohesive energy.", "Magnetism: ferromagnetic, with a net moment of 3.68 μB per formula unit (μ₀M = 0.906 T). The moments within atomic spheres, whose radii are about 0.4 of each atom's shortest bond and so grow with it, are Lu −0.48, Fe 2.51 μB. The opposed moments on Lu are too small to count in the order's name, and over 0.5 μB they would make it ferrimagnetic.", "This is the lowest state found from seven collinear starts. On the structure relaxed from parallel spins, rougher runs with fewer k-points give the states these energies in meV per Fe, by the share of Fe–Fe pairs that are opposed: parallel, 0; 1/4 at 2.56 Å and half at 4.43 Å, +107; 1/3 at 2.56 Å and 2/3 at 4.43 Å, +144; 2/3 at 2.56 Å and 1/3 at 4.43 Å, +288. With each relaxed and with the full k-points, the best other state lies 78 meV per Fe higher. The list leaves out further states, from +302 up.", "Band gap (r²SCAN): none, so it is a metal. The density of states at the Fermi level, averaged over about 0.1 eV, is 1.01 per eV per atom. Its spin polarisation is 75%, in favour of the minority spin."]}, "run_times": {"this_calculation": ["VASP, r²SCAN single point, 9 runs: from 2.1 min (6 atoms, 4×4×4 k-mesh, spin-polarised, light settings) to 2.2 h (12 atoms, 108 k-points, spin-polarised, light settings) on 4 vCPUs (AMD EPYC), summing to 4.1 h.", "VASP, r²SCAN single point (12 atoms, 256 k-points, spin-polarised): 24 min on 16 vCPUs (Intel Xeon).", "The learned potential PET-OMat, finite-difference Hessian to precondition DFT's relaxation, 3 runs: from 10 s (12 atoms) to 15 s (6 atoms) on 4 vCPUs, summing to 36 s.", "VASP, r²SCAN relaxation, 3 runs (spin-polarised): from 12 min (6 atoms, 6×6×6 k-mesh, 3 steps) to 81 min (12 atoms, 108 k-points, 5 steps) on 16 vCPUs, summing to 2.7 h.", "VASP, r²SCAN single point with band energies (6 atoms, 8×8×8 k-mesh, bands at 68 k-points, spin-polarised): 9.1 min on 16 vCPUs (Intel Xeon).", "Together these used 69 vCPU-hours."]}}